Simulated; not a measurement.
{"film": "amorphous In–Ga–Zn oxide (In:Ga:Zn = 2:1:1)", "defect": "an oxygen vacancy", "method": "Plane-wave PAW DFT in VASP 6.6.1, with the potentials In_d, Ga_d_GW, Zn, O and H, at 450 eV, in a periodic amorphous cell of about 72 metal atoms, made self-consistent at the one k-point (¼, ¼, ¼). Each run begins with a rough one in PBEsol, which in a charged cell gives a BRMIX warning, as it starts from neutral atoms. Every run is a single point at a structure that r²SCAN relaxed in our DFT code, in a cell that a learned potential had quenched. A defect's structure is a minimum from a search about one site. It needn't be the lowest there, nor its charge the stable one. The cell has one defect for about 100 O, and a uniform background cancels any charge. Its O are matched to the perfect film's by the least movement, which also names any vacant site, and a distance from the defect is from the nearest of that site and its H. r²SCAN and LAK are meta-GGAs, and HSE06 is a screened hybrid. A quadrupole coupling, as NMR sees it, is C_Q = eQV_zz/h, where V_zz is the largest principal value in size of the electric field gradient at the nucleus, with the atoms at rest and no spin. η is that tensor's asymmetry, from 0 to 1, and near 1 the sign of C_Q means little. Q is 2.85783 for ²H, −25.58 for ¹⁷O, 772 for ¹¹⁵In, 107 for ⁷¹Ga and 122 for ⁶⁷Zn, in mb (Pyykkö, Mol. Phys. 116, 1328, 2018), the last good to 8%. The cores are frozen, so their polarisation is left out. The atoms described are any H, any hydroxyl's O, the nearest metal to any H on metal and, where electrons are trapped, the nearby metal or pair of metals whose spheres gain most s electrons in r²SCAN. Beside an H, those must also match the metals that hold the electrons in our DFT code. If that leaves no O or no metal, the most changed one is added, which is that within 4 Å whose 1s level the defect moves most, up or down. In, Ga and Zn count as bonded to O within 2.65, 2.35 and 2.5 Å, and to H within 2.45, 2.2 and 2.25, and H to O within 1.3.", "film's_making": "The film is modelled by 8 cubic, periodic and stoichiometric cells of 171 atoms, with no surface and no hydrogen of their own. A learned potential cooled each from a melt, at 10 K/ps from 1,900 to 700 K, at no pressure. r²SCAN relaxed the cells to zero pressure, though a cube keeps a shear stress of about 1 GPa, and aged them: it put a vacancy (neutral, and +2) or a proton at each O, or a hydride beside each metal atom, relaxed, undid that and relaxed again, and kept any form that was over 0.04 eV lower with no O–O or metal–metal bond. A wider search can still find lower ones. A sputtered or ALD film isn't made so, and its structure may differ.", "known_errors": "Against PySCF's r²SCAN with all electrons in 11 small molecules, the gradients at In, Ga and Zn were on average 10 to 12% too small with the usual potentials, and 2 to 4% with semicore ones, which free the next s and p shells. With either they were about 4% too small at O, and 3% too large at H. In four cells of amorphous InGaZnO₄, semicore potentials raised In's by 10%, Ga's by 9% and Zn's by 4%. No value here is corrected for that. In five defects' cells with the usual potentials, a cutoff of 600 eV or four k-points moved an element's in r²SCAN by under 1% on average. No larger cell was tried, and no second code has repeated a film.", "lab_check": "Against seven measured couplings of Zn, Ga and O in crystalline oxides and hydroxides, r²SCAN's median miss was 20%, which misses our bar of 15%, LAK's 20% and HSE06's 18%. r²SCAN's were 20 to 26% too small at three Ga, 43% at the one Zn, and up to 17% too large at three O. With semicore potentials, which we tried afterwards, its median miss was 18%. We found none at In or H, or in a film.", "series": "Quadrupole couplings: oxygen vacancies in amorphous In–Ga–Zn oxide (In:Ga:Zn = 2:1:1)", "cell": {"name": "cell 4, site 151", "atoms_with_no_defect": "In36 Ga18 Zn18 O99", "side_Å": 13.0, "film's_density_g/cm³": 6.1}, "charge": "+2", "metals_about_the_vacant_site_in_the_perfect_film": "Ga2Zn", "atoms_within_4_Å_of_the_defect_or_described_below,_by_their_numbers_in_this_cell,_xyz_in_Å": "the vacant site: 0.00 0.00 0.00; Zn 58: -1.45 0.42 -1.32; O 161: -0.66 -1.39 -1.47; O 160: 2.20 -0.31 -0.17; Ga 47: 1.74 1.18 0.79; Ga 39: 1.23 -1.57 -1.20; Ga 40: -0.52 -1.69 1.77; O 145: 0.60 -2.48 0.48; O 73: -1.05 -0.07 2.47; O 112: -1.10 2.33 -0.90; O 139: 0.47 2.39 1.45; O 150: -2.88 0.19 0.10; Ga 51: -2.62 0.79 1.87; O 102: 1.32 -0.77 -3.04; O 154: 2.26 2.55 -0.45; O 153: 2.21 0.71 2.54; O 95: -2.04 -2.56 1.23; Zn 69: 0.61 3.07 -1.56; Zn 64: -3.31 -1.67 -0.37; O 156: -1.80 0.49 -3.31; Ga 37: -1.17 3.62 0.79; O 119: -2.29 2.57 1.81; In 6: -0.72 -1.44 -3.63", "nuclei": [{"nucleus": "¹⁷O of atom 145", "is": "the most changed O within 4 Å", "neighbours_(and_how_many_O_each_metal_has)": "Ga at 1.88 Å (4 O), Ga at 2.02 Å (5 O), In at 2.15 Å (6 O), In at 2.40 Å (6 O)", "from_the_defect_Å": 2.6, "in_the_perfect_film": "Ga at 1.89 Å (5 O), Ga at 1.94 Å (5 O), In at 2.05 Å (6 O)", "moved_from_there_Å": 0.65, "in_the_perfect_film_in_r²SCAN": {"C_Q_MHz": 3.88, "η": 0.4}, "C_Q_MHz": {"r²SCAN": 2.66, "LAK": -2.63, "HSE06": 2.69}, "η": {"r²SCAN": 0.99, "LAK": 0.93, "HSE06": 0.92}}, {"nucleus": "⁷¹Ga of atom 47", "is": "the most changed metal within 4 Å", "neighbours": "O at 1.83, 1.87, 1.88 and 1.92 Å; nearest metal Ga at 2.73 Å", "from_the_defect_Å": 2.25, "in_the_perfect_film": "O at 1.86, 1.93, 1.95, 1.99 and 2.03 Å; nearest metal Ga at 2.88 Å", "moved_from_there_Å": 0.4, "in_the_perfect_film_in_r²SCAN": {"C_Q_MHz": -6.3, "η": 0.45}, "C_Q_MHz": {"r²SCAN": 39.6, "LAK": 39.7, "HSE06": 40.7}, "η": {"r²SCAN": 0.26, "LAK": 0.27, "HSE06": 0.28}}], "other_atoms_within_4_Å": {"columns": "the atom (and its neighbours), its distance from the defect in Å, C_Q in MHz in the perfect film in r²SCAN, the same here in r²SCAN, LAK and HSE06, and η here in r²SCAN", "rows": ["Zn 58 (4 O) 2.01 -19.2 25.3 25.8 25.6 0.40", "O 161 (InGaZn, was In2Ga) 2.13 4.62 3.67 3.59 3.68 0.35", "O 160 (InGa2, was In2Ga2) 2.23 -1.39 4.60 4.34 4.78 0.43", "Ga 39 (5 O) 2.33 11.5 -15.3 -15.5 -16.1 0.46", "Ga 40 (4 O, was 5 O) 2.50 24.0 23.9 23.9 24.9 0.32", "O 73 (Ga2Zn, was InGa2Zn) 2.69 -2.76 -3.53 -3.42 -3.63 0.68", "O 112 (Ga2Zn2) 2.73 -2.77 3.09 2.99 3.14 0.44", "O 139 (InGa3) 2.83 2.10 -2.81 -2.77 2.81 0.92", "O 150 (GaZn3) 2.89 -2.99 -2.78 -2.64 -2.91 0.26", "Ga 51 (4 O) 3.31 8.5 11.5 11.6 12.0 0.59", "O 102 (InGa2Zn, was InGa2) 3.40 4.17 3.44 3.26 3.60 0.84", "O 154 (InGa2Zn) 3.44 -1.44 1.76 1.65 1.90 0.82", "O 153 (In3Ga) 3.44 -1.79 -1.56 -1.45 -1.63 0.85", "O 95 (In2GaZn) 3.49 -2.14 2.26 2.14 2.36 0.45", "Zn 69 (4 O) 3.49 -4.8 5.6 5.6 5.8 0.63", "Zn 64 (5 O) 3.73 -19.3 -21.3 -21.8 -22.1 0.47", "O 156 (In2Zn2) 3.80 1.29 -0.86 -0.80 -0.97 0.68", "Ga 37 (6 O) 3.88 -15.9 -25.2 -25.7 -26.1 0.56", "O 119 (InGa2) 3.89 4.61 4.89 4.56 5.11 0.92", "In 6 (6 O) 3.97 -188 206 202 217 0.84"]}, "run_times": ["r²SCAN ground state, with core levels and field gradients, in VASP, 2 runs (170 to 171 atoms): 690 to 772 s each on 16 vCPUs (AMD EPYC).", "LAK ground state, with core levels and field gradients, in VASP (170 atoms): 856 s on 16 vCPUs (AMD EPYC).", "HSE06 ground state, with core levels and field gradients, in VASP (170 atoms): 2,867 s on 16 vCPUs (AMD EPYC)."]}